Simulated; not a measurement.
{"property": "formation energy and charge levels of a defect in a 2D semiconductor or insulator", "host": "monolayer ZrSe₂ (1T)", "formula": "ZrSe2", "defect": "an adatom of Si", "symbol": "Si_ad", "series": ["Adatoms on monolayer ZrSe₂, with what is put in changing", "Monolayers with Si as an adatom, with the host changing"], "method": "Plane-wave PAW DFT in our DFT code, on a free-standing monolayer that repeats only in its plane, with no symmetry and no vibrations. r²SCAN+rVV10 made 101 rough relaxations in a cell of 36 sites at one k-point, from different sites, remade bonds, random moves and net spins, and from the lowest neutral shapes among 120 relaxations in a learned potential. The search had no starts from the learned potential PET-MAD. In 3,051 other cases its starts gave a neutral form over 0.1 eV (4% of a typical gap) below the other first starts' in 1.0%, and such a form of another defect in 2.4%. That test covered only neutral states. r²SCAN+rVV10 relaxed the lowest few at each charge in the main cell of 108 sites at Γ, and HSE06, which has no dispersion here, relaxed the lowest few of those, and each charge's shape at the next. r²SCAN+rVV10 also tried HSE06's lowest. rev-vdW-DF2 relaxed only r²SCAN+rVV10's lowest, or failing that HSE06's. Each of these three functionals has its own lattice, which is held. Forces were brought under 0.025 eV/Å. The charges from −2 to +2 were tried. The screened hybrid is a single point on HSE06's structure. It is r²SCAN with a share of exact exchange that follows the sheet's calculated screening, from 7% at short range to 100% at long range. Spin–orbit coupling is only in the values that name it, which are single points with any moment along the normal. Each listed charge's lowest state in the main cell was tested by our DFT code's search for lower electronic states. A charged cell is corrected to a lone defect by our own form of the dielectric-slab correction (after Komsa and others, Phys. Rev. X 4, 031044), with r²SCAN+rVV10's static polarisabilities and the far atoms' potentials. The large cell has 192 sites.", "lab_check_and_known_error": "This kind missed its lab check for levels, sites and ionisation energies, and passed it for the type of doping. The levels were measured by tunnelling in Mo and W dichalcogenides on substrates, while these sheets are free, and are themselves uncertain by 0.1 to 0.35 eV. With spin–orbit shifts added, HSE06's one-electron levels missed 21 measured depths by 0.30 eV on average (14% of the gap, against a mark of 10%), mostly by being shallower, and ordered 87% of clearly different pairs rightly. Its charge transition levels missed 12 by 0.29 eV (15%), the screened hybrid's by 0.27 (14%), and both ordered only 55% rightly. HSE06 had the measured type of doping in 24 of 26 cases, and the site, shape or spin in 10 of 14, some of them measured on thicker crystals, and two hosts' ionisation energies missed by 3% on average. Before doubtful measurements were set aside those were 25 of 29, 10 of 15 and, for three hosts, 6%. No formation energy was checked against a measurement. In r²SCAN+rVV10, and mostly in Mo and W dichalcogenides, a cell about twice as large moved formation energies and levels by 0.02 eV on average (under 1% of the mean energy or gap), though a shallow carrier's can move by 0.2. In that functional VASP repeated 49 formation energies to 0.02 eV on average (0.7% of their mean size), and 99 levels to under 0.01 eV (0.3% of the gap). In 59 cases from across this kind, a search with three times the starts found an HSE06 state that was over 0.1 eV lower (4% of a typical gap) at 10 of 195 charges, by up to 0.85 eV, though at none in a Mo or W dichalcogenide.", "definitions": "A defect counts as named while its guests stay near their sites and no other atom leaves its own by most of a bond. Other defects of the same atoms, such as swaps, weren't searched in full. Charge transition levels are thermodynamic, between the lowest shapes and spins found at each charge, and include the weakly screened energy of charging a sheet in vacuum. Of the band gaps, only the screened hybrid's and G₀W₀'s have that energy too, so a level just beyond another method's edge (a negative depth) can be inside a free sheet's gap. The screened hybrid's depths can be a few tenths of an eV too large, as its gap is mostly wider than G₀W₀'s and lacks spin–orbit coupling. A substrate or a dielectric would narrow the gap, and make donors and acceptors shallower. A carrier spreads over the cell if its mean weight on the outer half of the atoms is over 60% of that on all. A charge that is only such a carrier isn't counted, and a method that doesn't hold a charge has no value for its levels. A defect that is positive at mid-gap acts as a donor, and one that is negative as an acceptor, while a neutral one may still be a deep trap. There two charges are given where a level lies within 0.1 eV, and a neutral defect's spread carrier counts as given up. The screening length is 2π times the in-plane polarisability. One-electron levels are Kohn–Sham eigenvalues above that method's valence band, aligned by the far atoms with no charge correction. They're among the ten bands on either side of the last filled one, less those that spread over the cell. Without spin or spin–orbit coupling each holds two electrons. HSE06's solid reservoirs have r²SCAN+rVV10's cells, which are scaled to its own minimum unless they hold layers, chains or molecules. In a limit that is rich in one of the host's elements, the monolayer sets the other's, and no further compound is considered. A method in which the monolayer is unstable against its elements has no such limits. Heights count from the bent sheet, and nearest atoms are in Å from the defect's middle, with z along the normal. Moments are Hirshfeld's. A small v is a vacancy.", "notes": ["At the charge -1, r²SCAN+rVV10 didn't hold a further electron at the defect.", "At the charge -2, r²SCAN+rVV10 didn't hold a further electron at the defect."], "host_values": {"lattice_constants_Å": {"HSE06": [3.792], "r²SCAN+rVV10": [3.793], "rev-vdW-DF2": [3.777]}, "bonds_in_HSE06_Å": {"Zr–Se": [2.69]}, "band_gap_eV": {"HSE06": 1.21, "screened hybrid": 1.82, "r²SCAN+rVV10": 0.84, "rev-vdW-DF2": 0.46, "r²SCAN+rVV10 with spin–orbit coupling": 0.69, "G₀W₀ from r²SCAN, on HSE06's structure": 1.74}, "valence_band_from_the_vacuum_eV": {"HSE06": -6.18, "screened hybrid": -6.5, "r²SCAN+rVV10": -5.99, "rev-vdW-DF2": -5.76, "r²SCAN+rVV10 with spin–orbit coupling": -5.83}, "static_screening_length_in_r²SCAN+rVV10_Å": 169.1, "carriers_trapped_by_the_perfect_sheet": {"about": "In the same cells and methods, the sheet with no defect was searched for a pair of holes or of electrons that traps itself, from joined atoms and broken bonds, and in HSE06 for a single carrier, from a few distortions. A positive depth means that they are lower trapped than in the band, and a negative one that the state is metastable. No barrier to trapping was calculated, and none of this was checked against a measurement.", "states": [{"carriers": "two holes", "structure_in_HSE06": "Of the host's atoms, these have drawn together: Se–Se from 3.79 to 2.39 Å. Of the host's atoms, these have drawn apart: Se–Zr from 2.69 to 3.69 Å (×2). The sheet bends by 0.3 Å across the cell.", "transition": "(+2/0)", "above_the_valence_band_eV": {"HSE06": -0.48, "screened hybrid": -0.25, "r²SCAN+rVV10": -0.73}}]}, "formation_energy_eV_per_formula_unit": {"HSE06": -4.71, "r²SCAN+rVV10": -4.49, "rev-vdW-DF2": -3.9}}, "formation_energy_when_neutral_eV": {"caution": "Some of these results are doubtful; see the notes after them.", "from diamond-structure Si": {"HSE06": 2.01, "r²SCAN+rVV10": 1.95, "rev-vdW-DF2": 1.43, "r²SCAN+rVV10 in the large cell": 2.03}, "notes_on_the_results": {"caution": ["The defect overlaps its images, so this value depends on the cell's size. In r²SCAN+rVV10 it moves by +0.21 eV from Γ to the zone's boundary. In rev-vdW-DF2 a carrier spreads over the cell, unlike in HSE06."]}}, "energy_released_as_the_free_neutral_atom_joins_the_sheet_eV": {"HSE06": 2.56, "r²SCAN+rVV10": 2.86, "rev-vdW-DF2": 3.2, "r²SCAN+rVV10 in the large cell": 2.78}, "charge_with_the_Fermi_level_at_mid_gap": {"HSE06": "+2", "screened hybrid": "+2 or +1", "r²SCAN+rVV10": "+2 or +1", "rev-vdW-DF2": "+1"}, "charges_stable_within_the_gap": {"HSE06": [2, 1, 0], "screened hybrid": [2, 1, 0]}, "charge_transition_levels": [{"transition": "(+2/+1)", "caution": "Some of these results are doubtful; see the notes after them.", "from_the_vacuum_eV": {"HSE06": -5.46, "screened hybrid": -5.5, "r²SCAN+rVV10": -5.59, "rev-vdW-DF2": -5.73, "r²SCAN+rVV10 with spin–orbit coupling": -5.59, "r²SCAN+rVV10 in the large cell": -5.56}, "above_the_valence_band_eV": {"HSE06": 0.71, "screened hybrid": 0.99, "r²SCAN+rVV10": 0.4, "rev-vdW-DF2": 0.03, "r²SCAN+rVV10 with spin–orbit coupling": 0.25, "r²SCAN+rVV10 in the large cell": 0.43}, "below_the_conduction_band_eV": {"HSE06": 0.49, "screened hybrid": 0.83, "r²SCAN+rVV10": 0.44, "rev-vdW-DF2": 0.43, "r²SCAN+rVV10 with spin–orbit coupling": 0.44, "r²SCAN+rVV10 in the large cell": 0.41}, "notes_on_the_results": {"caution": ["In r²SCAN+rVV10, rev-vdW-DF2 and r²SCAN+rVV10 with spin–orbit coupling a carrier spreads over the cell, unlike in HSE06."]}}, {"transition": "(+1/0)", "caution": "Some of these results are doubtful; see the notes after them.", "from_the_vacuum_eV": {"HSE06": -5.29, "screened hybrid": -5.32, "r²SCAN+rVV10": -5.34, "rev-vdW-DF2": -5.47, "r²SCAN+rVV10 with spin–orbit coupling": -5.34, "r²SCAN+rVV10 in the large cell": -5.32}, "above_the_valence_band_eV": {"HSE06": 0.89, "screened hybrid": 1.18, "r²SCAN+rVV10": 0.65, "rev-vdW-DF2": 0.29, "r²SCAN+rVV10 with spin–orbit coupling": 0.5, "r²SCAN+rVV10 in the large cell": 0.67}, "below_the_conduction_band_eV": {"HSE06": 0.31, "screened hybrid": 0.64, "r²SCAN+rVV10": 0.19, "rev-vdW-DF2": 0.17, "r²SCAN+rVV10 with spin–orbit coupling": 0.19, "r²SCAN+rVV10 in the large cell": 0.17}, "notes_on_the_results": {"caution": ["In r²SCAN+rVV10, rev-vdW-DF2 and r²SCAN+rVV10 with spin–orbit coupling a carrier spreads over the cell, unlike in HSE06."]}}], "agreement_of_the_methods": "HSE06, r²SCAN+rVV10 and rev-vdW-DF2 agree on the sign of the formation energy from the elements, and span 0.58 eV, or 29% of the largest. HSE06, screened hybrid, r²SCAN+rVV10 and rev-vdW-DF2 disagree on its charge at mid-gap, though a level lies close to there. From the vacuum, the 4 functionals' (+2/+1) levels span 0.27 eV, or 22% of HSE06's gap. From the vacuum, the 4 functionals' (+1/0) levels span 0.18 eV, or 15% of HSE06's gap.", "states": [{"charge": 2, "method": "HSE06", "net_spin_μB": 0, "structure": "One Si lies 1.30 Å beyond the sheet's outer plane of atoms, in line with a site of Zr along the normal, with 3 Se at 2.47 Å and 1 Zr at 3.18 Å. The sheet bends by 0.2 Å across the cell.", "Bader_charges_e": ["Si +1.07"], "one_electron_levels_in_the_gap_eV": {"HSE06": [], "r²SCAN+rVV10 with spin–orbit coupling": []}, "charge_correction_eV": 1.73, "nearest_atoms": ["Si 0.00 0.00 2.68", "Se 1.81 -1.04 1.37", "Se 0.00 2.09 1.38", "Se -1.82 -1.04 1.38", "Zr -0.01 0.00 -0.50"], "next_states_found": [{"higher_by_eV": {"HSE06": 0.11}, "net_spin_μB": 0, "structure": "One Si lies 1.22 Å beyond the sheet's outer plane of atoms, in line with a site of Se on the sheet's far side along the normal, with 3 Se at 2.44 Å."}]}, {"charge": 1, "method": "HSE06", "net_spin_μB": 1, "structure": "One Si lies 1.26 Å beyond the sheet's outer plane of atoms, in line with a site of Zr along the normal, with 3 Se at 2.47 Å and 1 Zr at 3.04 Å. The sheet bends by 0.2 Å across the cell.", "largest_moments_μB": ["Zr 0.14"], "Bader_charges_e": ["Si +0.98"], "one_electron_levels_in_the_gap_eV": {"HSE06": ["0.95: up, filled, 58% on Zr, 39% on Se"], "r²SCAN+rVV10 with spin–orbit coupling": []}, "charge_correction_eV": 0.46, "nearest_atoms": ["Si 0.00 0.00 2.69", "Se 0.00 2.14 1.46", "Se 1.85 -1.07 1.46", "Se -1.85 -1.07 1.46", "Zr 0.00 0.00 -0.35"], "next_states_found": [{"higher_by_eV": {"HSE06": 0.14}, "net_spin_μB": 1, "structure": "One Si lies 1.20 Å beyond the sheet's outer plane of atoms, in line with a site of Se on the sheet's far side along the normal, with 3 Se at 2.43 Å."}]}, {"charge": 0, "method": "HSE06", "net_spin_μB": 0, "structure": "One Si lies 1.20 Å beyond the sheet's outer plane of atoms, in line with a site of Zr along the normal, with 3 Se at 2.53 Å and 1 Zr at 2.76 Å.", "Bader_charges_e": ["Si +0.63"], "one_electron_levels_in_the_gap_eV": {"HSE06": ["0.69: filled, 50% on Zr, 40% on Se, 10% on Si"], "r²SCAN+rVV10 with spin–orbit coupling": ["0.53 (×2): filled"]}, "nearest_atoms": ["Si 0.00 0.00 2.74", "Se 1.96 -1.13 1.60", "Se 0.00 2.26 1.60", "Se -1.96 -1.13 1.60", "Zr 0.00 0.00 -0.02"], "next_states_found": [{"higher_by_eV": {"HSE06": 0.08}, "net_spin_μB": 2, "structure": "One Si lies 1.25 Å beyond the sheet's outer plane of atoms, in line with a site of Zr along the normal, with 3 Se at 2.46 Å and 1 Zr at 3.03 Å."}, {"higher_by_eV": {"HSE06": 0.27}, "net_spin_μB": 0, "structure": "One Si lies 1.18 Å beyond the sheet's outer plane of atoms, in line with a site of Se on the sheet's far side along the normal, with 3 Se at 2.42 (×2) and 2.44 Å."}]}], "lowest_neutral_shapes_of_the_search": [{"method": "r²SCAN+rVV10, roughly, in the small cell", "above_the_lowest_eV": 0.0, "net_spin_μB": 0, "structure": "One Si lies 1.20 Å beyond the sheet's outer plane of atoms, in line with a site of Zr along the normal, with 3 Se at 2.51, 2.55 and 2.57 Å and 1 Zr at 2.73 Å."}, {"method": "r²SCAN+rVV10, roughly, in the small cell", "above_the_lowest_eV": 0.36, "net_spin_μB": 2, "structure": "One Si lies 1.18 Å beyond the sheet's outer plane of atoms, in line with a site of Se on the sheet's far side along the normal, with 3 Se at 2.42 and 2.45 (×2) Å."}, {"method": "r²SCAN+rVV10, roughly, in the small cell", "above_the_lowest_eV": 0.39, "net_spin_μB": 0, "structure": "One Si lies 0.97 Å beyond the sheet's outer plane of atoms, in a hollow, with 3 Se at 2.45, 2.49 and 2.53 Å and 1 Zr at 2.96 Å."}, {"method": "r²SCAN+rVV10, roughly, in the small cell", "above_the_lowest_eV": 0.47, "net_spin_μB": 0, "structure": "One Si lies 0.85 Å beyond the sheet's outer plane of atoms, in line with a site of Se on the sheet's far side along the normal, with 3 Se at 2.50 (×2) and 2.58 Å and 3 Zr at 3.06, 3.08 and 3.40 Å."}], "run_times": ["r²SCAN+rVV10 single point in our DFT code (36 atoms): 15 s on 4 vCPUs (AMD EPYC).", "r²SCAN+rVV10 rough relaxations of the search, up to eight in turn, in our DFT code, 22 runs (37 atoms): 35 to 1,136 s each on 4 vCPUs (AMD EPYC 9755).", "relaxations with a learned potential, and not DFT (37 atoms): 10 s on one shared H100.", "r²SCAN+rVV10 single point in our DFT code, 5 runs (108 to 109 atoms): 42 to 192 s each on 16 vCPUs (AMD EPYC, AMD EPYC 9755).", "r²SCAN+rVV10 relaxation in our DFT code, 17 runs (109 atoms): 173 to 1,337 s each on 16 vCPUs (AMD EPYC 9755).", "HSE06 single point in our DFT code (108 atoms): 16 s on one H200.", "HSE06 relaxation in our DFT code, 8 runs (109 atoms): 13 to 31 s each on one H100.", "HSE06 search for a lower electronic state in our DFT code, 4 runs (109 atoms): 40 to 86 s each on one H100.", "r²SCAN+rVV10 search for a lower electronic state in our DFT code, 4 runs (109 atoms): 343 to 1,067 s each on 16 vCPUs (AMD EPYC 9755, Intel Xeon 6975P-C).", "screened hybrid single point in our DFT code (108 atoms): 32 s on one H200.", "screened hybrid single point with a search for a lower electronic state in our DFT code, 3 runs (109 atoms): 52 to 147 s each on one H100.", "rev-vdW-DF2 single point in our DFT code (108 atoms): 57 s on 16 vCPUs (AMD EPYC).", "rev-vdW-DF2 relaxation with a search for a lower electronic state in our DFT code, 3 runs (109 atoms): 167 to 461 s each on 16 vCPUs (AMD EPYC 9755).", "r²SCAN+rVV10 spin–orbit single point in our DFT code (108 atoms): 15 s on one H200.", "r²SCAN+rVV10 spin–orbit single point with a search for a lower electronic state in our DFT code, 3 runs (109 atoms): 23 to 44 s each on one H100.", "r²SCAN+rVV10 single point in our DFT code (192 atoms): 14 s on one H200.", "r²SCAN+rVV10 relaxation in our DFT code, 3 runs (193 atoms): 19 to 34 s each on one H100."]}